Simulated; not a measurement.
{"formula": "Li4Pt3Si", "space_group": "R32", "property": "band gap", "method": {"name": "HSE06, without phonons or spin–orbit coupling", "program": "dft", "known_error": "In our tests HSE06 closed several narrow gaps, of up to 0.3 eV, and an optical one of 0.75 eV. A zero can also be false where the real crystal has a lower symmetry."}, "structure": {"cell": {"a": 6.939, "c": 16.32}, "sites": [["Li", "6c", 0, 0, 0.2257], ["Li", "18f", 0.022, 0.2613, 0.9186], ["Pt", "9d", 0.6081, 0, 0], ["Pt", "9e", 0.7387, 0, 0.5], ["Si", "6c", 0, 0, 0.3979]], "relaxed_in": "r²SCAN", "starting_structure": "a calculated one from the Materials Project"}, "values": {"band_gap_eV": 0.0, "band_gap_with_spin_orbit_eV": null}, "ground_state": {"method": "r²SCAN", "program": "dft", "energy_above_hull_meV_per_atom": 0, "band_gap_eV": 0.0, "band_gap_with_spin_orbit_eV": 0.0, "magnetic_order": "none"}, "notes_on_the_results": {"notes": ["HSE06 with spin–orbit coupling wasn't run, since so plain a metal would have no gap with it either."]}, "run_times": {"this_property": ["HSE06 single point with band energies (16 atoms, 4×4×4 k-mesh, bands at 7 k-points): 94 s on 16 vCPUs (AMD EPYC)."]}}